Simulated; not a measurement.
{"formula": "Y4AlSe2", "space_group": "Cmcm", "property": "relaxed structure and formation energy", "method": {"name": "r²SCAN+rVV10", "program": "dft", "known_error": "On compounds with a large volume per atom in our tests, it missed measured formation enthalpies by 0.06 eV per atom and volumes by 1.7% on average. Its competing phases and elements may have used any of our builds. Put on one zero, their energies agreed within 0.13 meV per atom in nine of ten, but about one magnetic run in fifty ended in another state."}, "notes": ["A learned potential took the relaxation's first steps, and DFT finished it. No distortion of lower symmetry was looked for, except any that an order of spins or orbitals brings, so the crystal may be unstable against one.", "The hull is built from a list of measured and predicted phases of these elements, in the same method. Most of those were relaxed by a learned potential and then loosely by DFT, which in a few left the potential's cell as it was.", "In our tests the cohesive energies of 22 transition metals missed by 0.4 eV per atom on average, and a compound carries its elements' errors in proportion.", "The states at the Fermi level are averaged over about 0.1 eV.", "A label such as Y1 counts that element's sites, in the structure's order.", "The formation energy is relative to hcp Y (ferromagnetic in r²SCAN+rVV10, unlike the real metal; the moments lower that metal by about 40 meV per Y atom), fcc Al and trigonal Se.", "Our list of phases has no other structure of this formula, so none was compared."], "values": {"formation_energy_eV_per_atom": -1.299, "energy_above_hull_meV_per_atom": 34, "cohesive_energy_eV_per_atom": 5.09, "band_gap_eV": 0.0, "states_at_fermi_level_per_eV_per_atom": 0.64, "unenhanced_sommerfeld_coefficient_mJ_per_K2_per_mol_of_atoms": 1.5, "density_g_per_cm3": 4.9, "volume_Å3_per_atom": 26.17, "magnetic_order": "none", "dimensions_of_bonding": 3, "is_polar": false, "nearest_neighbours_Å": {"Y–Se": 2.79, "Y–Al": 3.0}, "neighbours": {"Y1": "4 Se at 2.83 Å and 2 Al at 3.71 Å [YSe₄ square]", "Y2": "2 Se at 2.81 Å and 2 Al at 3.00 Å", "Y3": "3 Se (1 at 2.79 and 2 at 2.85 Å), 2 Al at 3.09 Å and 1 Y at 3.44 Å", "Al": "8 Y (2 at 3.00, 4 at 3.09 and 2 at 3.71 Å)", "Se": "6 Y at 2.79 to 2.85 Å [SeY₆ octahedron, angles 86 to 92°]"}, "shortest_distances_of_other_pairs_Å": {"Al–Al": 3.99}, "lowest_mixture_of_other_formulas": [{"formula": "Y6AlSe4", "space_group": "Cmcm", "share_of_atoms": 0.524, "formation_energy_eV_per_atom": -1.592, "structure_is_from": "Alexandria"}, {"formula": "Y2AlSe", "space_group": "Cmcm", "share_of_atoms": 0.381, "formation_energy_eV_per_atom": -1.309, "structure_is_from": "Alexandria"}, {"formula": "Y", "share_of_atoms": 0.095}], "energy_above_that_mixture_meV_per_atom": 34}, "structure": {"cell": {"a": 3.993, "b": 13.345, "c": 13.751}, "sites": [["Y", "4a", 0, 0, 0], ["Y", "4c", 0, 0.4367, 0.25], ["Y", "8f", 0, 0.2745, 0.6251], ["Al", "4c", 0, 0.1043, 0.25], ["Se", "8f", 0, 0.3622, 0.0592]], "relaxed_in": "r²SCAN+rVV10", "before_relaxation": {"source": "a calculated one from the Alexandria database", "space_group": "Cmcm", "cell": {"a": 4.007, "b": 13.404, "c": 13.836}, "sites": [["Y", "4a", 0, 0, 0], ["Y", "4c", 0, 0.4373, 0.25], ["Y", "8f", 0, 0.2755, 0.6251], ["Al", "4c", 0, 0.1043, 0.25], ["Se", "8f", 0, 0.3619, 0.0599]]}}, "notes_on_the_results": {"notes": ["Through its 4 Se, Y1 shares edges with 4 Y, and corners with 12 Y (Y–Se–Y 91 to 178°). Through its 2 Se, Y2 shares corners with 10 Y (Y–Se–Y 86 to 176°). Through its 3 Se, Y3 shares edges with 3 Y, and corners with 9 Y (Y–Se–Y 86 to 178°). That count leaves out Al.", "The relaxed crystal is itself among the listed phases, one from Alexandria.", "No lower state came from starting with parallel or opposed spins. The first, coarse run had moments, which died in the relaxation."]}, "run_times": {"relaxation_and_ground_state": ["The learned potential PET-MAD, first guess at the structure, which DFT may not use (14 atoms): 10 s on 4 vCPUs (Intel Xeon).", "r²SCAN+rVV10 single point, 2 runs (14 atoms): 17 s (96 k-points, light settings) and 30 s (24 k-points, spin-polarised) on 4 vCPUs (AMD EPYC).", "r²SCAN+rVV10 single point, 10 runs: from 11 s (14 atoms, 240 k-points) to 42 s (14 atoms, 96 k-points, spin-polarised, light settings) on 16 vCPUs (AMD EPYC), summing to 3.6 min.", "r²SCAN+rVV10 relaxation, 2 runs (14 atoms, 96 k-points, spin-polarised, 5 steps): 42 to 49 s each on 16 vCPUs (AMD EPYC).", "r²SCAN+rVV10 single point with band energies (14 atoms, 180 k-points, bands at 124 k-points): 15 s on 16 vCPUs (AMD EPYC).", "Together these used 90 vCPU-minutes."]}}